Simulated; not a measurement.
{"formula": "Zr2WIn", "space_group": "P4/mmm", "property": "electric field gradients and quadrupole couplings", "method": {"name": "r²SCAN", "program": "dft", "known_error": "In our tests on 74 crystals, 83 quadrupole couplings of various elements lay typically 10% from the measured ones, and within 25% four times in five, though small ones can be far off."}, "notes": ["The gradients are for atoms at rest. Vzz is the tensor's principal value of largest size. A coupling is the size of eQVzz/h, for the isotope's tabulated quadrupole moment Q (Stone, IAEA, INDC(NDS)-0833, 2021).", "Spin–orbit coupling is left out, which can move the gradients at and beside W and In. In our tests it moved some heavy elements' by next to nothing, and Bi's in Bi₂Se₃ by over half.", "We haven't compared a gradient at W with measurement, so the known error doesn't cover it."], "caution": "Some of these results are doubtful; see the notes after them.", "structure": {"cell": {"a": 3.479, "c": 6.777}, "sites": [["Zr", "2g", 0, 0, 0.2268], ["W", "1c", 0.5, 0.5, 0], ["In", "1d", 0.5, 0.5, 0.5]], "relaxed_in": "r²SCAN", "starting_structure": "a calculated one from the Alexandria database"}, "values": {"sites": {"Zr": {"Vzz_1e21_V_per_m2": 2.4, "asymmetry": 0.0, "isotope": "91Zr", "quadrupole_coupling_size_MHz": 10.2, "highest_NQR_line_MHz": 3.07}, "W": {"Vzz_1e21_V_per_m2": 22.4, "asymmetry": 0.0}, "In": {"Vzz_1e21_V_per_m2": -2.89, "asymmetry": 0.0, "Vzz_axis": "along c (towards a neighbouring W)", "isotope": "115In", "quadrupole_coupling_size_MHz": 53.9, "highest_NQR_line_MHz": 8.99}}}, "ground_state": {"method": "r²SCAN", "program": "dft", "energy_above_hull_meV_per_atom": 112, "magnetic_order": "none"}, "notes_on_the_results": {"notes": ["By Löwdin's projections, In's p orbital along the axis of Vzz holds 0.90 electrons, and the two across it 0.83 each on average. These counts move charge from anions to cations, so they compare only between sites with like neighbours, and to about 0.03 electron. In our tests an imbalance of under 0.2 electron followed the gradient poorly.", "At Zr and W, a coarser mesh of k-points may change the gradient by up to a quarter, or by 0.04 × 10²¹ V/m² where it is small."]}, "run_times": {"this_property": ["r²SCAN single point with electric field gradients (4 atoms, 12,288 k-points): 12 s on 16 vCPUs (AMD EPYC).", "r²SCAN single point with electric field gradients (4 atoms, 4,624 k-points): 30 s on 4 vCPUs (Intel Xeon).", "r²SCAN single point (4 atoms, 2,560 k-points): 28 s on 4 vCPUs (Intel Xeon).", "Together these used 7.1 vCPU-minutes."]}}